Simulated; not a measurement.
{"formula": "GeOF2", "space_group": "Pnna", "property": "Seebeck coefficient against doping and temperature", "of": {"carriers": "holes"}, "method": {"name": "Boltzmann equation at a constant relaxation time, on HSE06's bands with spin–orbit coupling, as our own script fitted them to its levels and r²SCAN's", "program": "The DFT code and BoltzTraP2 26.3.1", "known_error": "In our only tests with gaps over 1 eV in r²SCAN, on three oxides and TiCoSb, whose gaps reach 2.2 eV, it fell short of all 14 measured coefficients, typically by a third. Our checks add no k-points between the lines that a note describes, so a value can occasionally be off by several times what they show, above all where many bands cross near an edge, as in a supercell."}, "notes": ["Each mass is that of one parabolic band with as many holes and the same conductivity or Seebeck coefficient.", "While one sign of carrier conducts, the coefficient depends on how the relaxation time changes with energy, and not on its length. The second set of values has scattering in proportion to the density of states, which in doped crystals missed measurements by more, nearly always falling short, and sometimes had the wrong sign.", "Doping only moves the Fermi level in the static crystal's bands, which is crude at 10²¹ per cm³. Phonon drag and polarons are left out, and whether the crystal can be so doped or so heated isn't calculated.", "The remaining notes are on the crystal's structure and ground state.", "The gap of a halide in r²SCAN+rVV10 is typically 25 to 35% too narrow, by our tests."], "caution": "Some of these results are doubtful; see the notes after them.", "structure": {"cell": {"a": 4.256, "b": 4.55, "c": 11.732}, "sites": [["Ge", "4c", 0.25, 0, 0.1655], ["O", "4d", 0.0433, 0.25, 0.25], ["F", "8e", -0.0048, 0.6994, 0.4148]], "relaxed_in": "r²SCAN+rVV10", "starting_structure": "a calculated one from the Alexandria database"}, "values": {"net_doping_per_cm3": [1e+18, 1e+19, 1e+20, 1e+21], "seebeck_coefficient_microvolt_per_K": {"300 K": [835, 636, 438, 240], "600 K": [876, 678, 479, 280], "900 K": [894, 695, 497, 297]}, "seebeck_coefficient_with_scattering_by_density_of_states_microvolt_per_K": {"300 K": [832, 633, 436, 245], "600 K": [920, 721, 523, 326], "900 K": [941, 743, 544, 345]}, "seebeck_coefficient_by_axis_microvolt_per_K": {"a": {"300 K": [838, 640, 442, 243], "600 K": [868, 670, 471, 271], "900 K": [878, 680, 481, 281]}, "b": {"300 K": [834, 636, 438, 240], "600 K": [880, 682, 483, 284], "900 K": [899, 701, 502, 303]}, "c": {"300 K": [null, null, null, null], "600 K": [null, null, null, null], "900 K": [null, null, null, null]}}, "conductivity_over_relaxation_time_1e18_per_ohm_m_s": {"300 K": [0.0035, 0.035, 0.35, 3.4], "600 K": [0.0027, 0.027, 0.27, 2.6], "900 K": [0.0023, 0.023, 0.23, 2.2]}, "conductivity_over_relaxation_time_by_axis_1e18_per_ohm_m_s": {"a": {"300 K": [0.003, 0.03, 0.3, 2.9], "600 K": [0.0022, 0.022, 0.22, 2.2], "900 K": [0.0018, 0.018, 0.18, 1.7]}, "b": {"300 K": [0.0075, 0.075, 0.74, 7.1], "600 K": [0.0058, 0.058, 0.57, 5.6], "900 K": [0.005, 0.05, 0.5, 4.9]}, "c": {"300 K": [null, null, null, null], "600 K": [null, null, null, null], "900 K": [null, null, null, null]}}, "fermi_level_below_the_valence_band_top_eV": {"300 K": [-0.2, -0.14, -0.08, -0.02], "600 K": [-0.44, -0.32, -0.2, -0.08], "900 K": [-0.69, -0.51, -0.33, -0.15]}, "conductivity_mass_in_electron_masses": {"300 K": [8.0, 8.0, 8.1, 8.4], "600 K": [11, 11, 11, 11], "900 K": [12, 12, 12, 13]}, "seebeck_mass_in_electron_masses": {"300 K": [14, 14, 14, 14], "600 K": [9.7, 9.7, 9.7, 9.3], "900 K": [7.4, 7.4, 7.4, 7.1]}, "highest_power_factor_over_relaxation_time_1e10_W_per_m_K2_s": {"300 K": 19, "600 K": 20, "900 K": 20}, "doping_at_that_power_factor_per_cm3": {"300 K": 1e+21, "600 K": 1e+21, "900 K": 1e+21}, "seebeck_coefficient_at_that_power_factor_microvolt_per_K": {"300 K": 240, "600 K": 280, "900 K": 297}, "gap_of_these_bands_eV": 6.19}, "ground_state": {"method": "r²SCAN+rVV10", "program": "dft", "energy_above_hull_meV_per_atom": 91, "magnetic_order": "none"}, "notes_on_the_results": {"notes": ["The holes are so heavy that they may hop rather than move in bands, which the calculation assumes.", "The bands are r²SCAN's, corrected by a fit to HSE06's own levels at 38 k-points. Near the edges the fit misses a point that is left out of it by about 1 meV, on average.", "The bands have a gap of 6.19 eV, against a gap of 4.87 eV in r²SCAN with spin–orbit coupling.", "Within 0.3 eV of their top, the valence bands have maxima at a point near k = (0.5, 0.39, 0.28) (2 valleys, shared by 2 bands), at Γ (one valley), at the zone-boundary point k = (0, 0, 0.5) (one valley, 0.01 eV lower) and at the zone-boundary point k = (0.5, 0.5, 0) (one valley, shared by 2 bands, 0.07 eV lower). Here k is in the reciprocal axes of the conventional cell. Valleys with a barrier of under 15 meV between them count as one. Where two bands cross, the interpolation can make the crossing look like a valley.", "The sums count the calculated bands' states within 1.2 eV of the band edges, with BoltzTraP2's limit on the Fermi function's argument (fd._FD_XMAX) set to 60. For the second set, our script finds the mean squared velocity at each energy in bins of 0.005 meV, on up to eight randomly shifted k-meshes.", "BoltzTraP2 interpolated the bands from 585 k-points that symmetry leaves distinct, and misses further points near the edges by about 1 meV. The crystal's lattice planes lie up to 11.7 Å apart, so each k-point near a band edge was put on a line of 16 across the zone, at right angles to those planes. As a check, the sums were repeated with lines of half as many, and with a Fourier series that is smoother from one line to the next, each time with other random shifts. That changes the given tables of Seebeck coefficients and conductivities by 2% or less, with a coefficient's size taken as at least 86 μV/K and at most 500. The values along an axis are null wherever it conducts under 2% as well as the best, since the fit's errors of a few meV can exceed the bands' own dispersion along it.", "The values without an axis are for grains of all orientations side by side. It can conduct under 5% as well along c as it does at best, so the coefficient there is of little use.", "The highest power factor is sought among the dopings of 10¹⁷ to 10²¹ per cm³ that give the coefficient the carriers' own sign, and leave the Fermi level within 0.5 eV of the gap. At 300, 600 and 900 K it is still rising at one of those limits.", "The remaining notes are on the crystal's structure and ground state.", "Another structure of this formula, one from our own calculations in space group P2_1/c, whose strongest bonds, judged by their lengths, form layers, lies 82 meV per atom below the crystal."]}, "run_times": {"this_property": ["r²SCAN single point, 2 runs (16 atoms): 8 s (36 k-points) and 16 s (160 k-points) on 4 vCPUs (AMD EPYC).", "r²SCAN single point with band energies (16 atoms, 36 k-points, bands at 84 k-points): 9 s on 16 vCPUs (AMD EPYC).", "r²SCAN single point with band energies (16 atoms, 36 k-points, bands at 4 k-points): 8 s on 4 vCPUs (AMD EPYC).", "r²SCAN+SOC single point with band energies, 5 runs (16 atoms, 36 k-points): from 9 s (bands at 13 k-points) to 27 s (bands at 90 k-points) on 16 vCPUs, summing to 73 s.", "Gaussian-process model of a hybrid's correction to the bands, 3 runs: 1 to 2 s each on 4 vCPUs (AMD EPYC), summing to 4 s.", "HSE06+SOC single point with band energies, 2 runs (16 atoms, 18 k-points, light settings): 67 s (bands at 12 k-points) and 92 s (bands at 18 k-points) on 16 vCPUs (AMD EPYC).", "r²SCAN+SOC single point with band energies, 5 runs (16 atoms, 36 k-points, bands at 93 k-points): 21 to 65 s each on 16 vCPUs (Intel Xeon), summing to 3.0 min.", "BoltzTraP2, band interpolation and Boltzmann transport, 3 runs (16 atoms, 10 bands): from 26 s (321 irreducible k-points) to 29 s (585 irreducible k-points) on 4 vCPUs (AMD EPYC), summing to 83 s.", "BoltzTraP2, band interpolation and search for valleys (16 atoms, 10 bands, 126 irreducible k-points): 3 s on 4 vCPUs (AMD EPYC).", "Together these used 2.0 vCPU-hours."]}}